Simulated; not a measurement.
{"formula": "Mg3Bi2", "space_group": "P-3m1", "property": "relaxed structure and ground state", "method": {"name": "rVV10", "program": "VASP 6.6.1", "in_general": "The crystal is relaxed with density functional theory in VASP, a plane-wave PAW code, using rVV10, a nonlocal van der Waals functional, with spin. DFT starts from a learned potential's guess (PET-MAD or PET-OMat) where that lies near the starting structure, and from the starting structure too where the guess goes far. A few collinear magnetic orders are tried wherever a moment survives, and the relaxation keeps the starting symmetry unless such an order lowers it. All this is at 0 K, for perfectly ordered crystals, without zero-point energy, spin–orbit coupling or a Hubbard U. VASP gives the energies, forces and stresses, and our own optimiser moves the atoms and the cell, with the stress corrected for the finite cutoff."}, "values": {"volume_Å3_per_atom": 29.03, "density_g_per_cm3": 5.62, "formation_energy_eV_per_atom": -0.194, "band_gap_eV": 0.0, "magnetic_order": "none"}, "structure": {"cell": {"a": 4.728, "c": 7.497}, "sites": [["Mg", "1a", 0, 0, 0], ["Mg", "2d", "1/3", "2/3", 0.3735], ["Bi", "2d", "1/3", "2/3", 0.7789]], "relaxed_in": "rVV10", "starting_structure": "a calculated one from the Materials Project", "before_relaxation": {"space_group": "P-3m1", "cell": {"a": 4.676, "c": 7.407}, "sites": [["Mg", "1a", 0, 0, 0], ["Mg", "2d", "1/3", "2/3", 0.37], ["Bi", "2d", "1/3", "2/3", 0.777]]}}, "notes_on_the_results": {"notes": ["Relaxed Mg₃Bi₂: space group P-3m1, 5 atoms in the primitive cell, 29.03 Å³ per atom, 5.62 g/cm³", "Neighbours: Mg1 has 6 Bi at 3.19 Å [octahedron, angles 84 to 96°]. Mg2 has 4 Bi (3 at 2.96 and 1 at 3.04 Å) and 3 Mg at 3.32 Å. Bi has 7 Mg (3 at 2.96, 1 at 3.04 and 3 at 3.19 Å).", "Formation energy: −0.194 eV per atom, from hcp Mg (space group P6_3/mmc) and rhombohedral Bi (space group R-3m).", "Magnetism: no moments survive from a start with parallel spins.", "Band gap (rVV10): none, as the valence and conduction bands overlap, by at least 0.22 eV. The density of states at the Fermi level, averaged over about 0.1 eV, is 0.08 per eV per atom."]}, "run_times": {"this_calculation": ["VASP, rVV10 single point, 2 runs (5 atoms): 24 s (36 k-points, spin-polarised, light settings) and 48 s (450 k-points) on 16 vCPUs.", "The learned potential PET-OMat, finite-difference Hessian to precondition DFT's relaxation, 2 runs (5 atoms): 11 s each on 4 vCPUs (AMD EPYC).", "VASP, rVV10 relaxation, 2 runs (5 atoms, 3 steps): 88 s (75 k-points) and 97 s (196 k-points) on 16 vCPUs.", "VASP, rVV10 single point with band energies (5 atoms, 450 k-points, bands at 521 k-points): 2.7 min on 16 vCPUs (Intel Xeon).", "Together these used 1.9 vCPU-hours."]}}